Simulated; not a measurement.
{"formula": "La2Pd4GaAl3", "space_group": "P-4m2", "property": "plasma frequency and Fermi velocity", "method": {"name": "r²SCAN", "program": "The DFT code and BoltzTraP2 26.3.1", "known_error": "In our tests on 28 metals, its plasma frequencies missed the measured ones by 13% in the median and were mostly too high, most of all in the magnets Fe and FeSn, at 1.7 and 2.6 times the measured."}, "notes": ["BoltzTraP2 interpolated the bands from 660 irreducible k-points. The sums over the Fermi surface are at 300 K, without spin–orbit coupling. The plasma frequency is Drude's, unscreened. All electrons are taken to have one mean free path λ, which isn't calculated. Correlations that make electrons heavier are left out."], "values": {"plasma_frequency_eV": 4.25, "rms_fermi_velocity_1e5_m_per_s": 4.45, "resistivity_times_mean_free_path_1e-16_ohm_m2": 13.3, "lowest_plasma_frequency_eV": 2.56, "highest_plasma_frequency_eV": 4.88, "resistivity_times_mean_free_path_along_best_axis_1e-16_ohm_m2": 10.0, "resistivity_times_mean_free_path_along_worst_axis_1e-16_ohm_m2": 37.6}, "structure": {"cell": {"a": 4.437, "c": 10.005}, "sites": [["La", "2g", 0, 0.5, 0.25], ["Pd", "1a", 0, 0, 0], ["Pd", "1b", 0.5, 0.5, 0], ["Pd", "2g", 0, 0.5, 0.6303], ["Ga", "1c", 0.5, 0.5, 0.5], ["Al", "1d", 0, 0, 0.5], ["Al", "2g", 0, 0.5, 0.8805]], "relaxed_in": "r²SCAN", "starting_structure": "a calculated one from the Materials Project"}, "ground_state": {"method": "r²SCAN", "program": "dft", "energy_above_hull_meV_per_atom": 15, "magnetic_order": "none"}, "notes_on_the_results": {"notes": ["The plasma frequency is 4.88 eV in the ab plane and 2.56 along c, with a root mean square of 4.25. On their own k-mesh, these sums have 0.69 states per eV and atom at the Fermi level.", "The resistivity times λ is 10.0 × 10⁻¹⁶ Ω m² in the ab plane and 37.6 along c, with a harmonic mean of 13.3."]}, "run_times": {"this_property": ["r²SCAN single point with band energies (10 atoms, 256 k-points, bands at 50 k-points): 26 s on 4 vCPUs (AMD EPYC).", "r²SCAN single point with band energies, 6 runs (10 atoms, 256 k-points): from 11 s (bands at 270 k-points) to 31 s (bands at 320 k-points) on 16 vCPUs (AMD EPYC), summing to 2.2 min.", "BoltzTraP2, band interpolation and Boltzmann transport, 4 runs (10 atoms): from 4 s (9 bands, 115 irreducible k-points) to 8 s (9 bands, 660 irreducible k-points) on 4 vCPUs (AMD EPYC), summing to 22 s.", "Together these used 38 vCPU-minutes."]}}